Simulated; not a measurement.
{"formula": "La3YbO4Se3", "space_group": "Amm2", "property": "relaxed structure and formation energy", "method": {"name": "r²SCAN", "program": "dft", "known_error": "On oxides and halides in our tests, it missed measured formation enthalpies by 0.07 eV per atom and volumes by 1% on average. Its competing phases and elements may have used any of our builds. Put on one zero, their energies agreed within 0.13 meV per atom in nine of ten, but about one magnetic run in fifty ended in another state."}, "notes": ["The values with spin–orbit coupling rest on a further run, with no atom moved and the spins started along c. All the others leave it out.", "The hull is built from a list of measured and predicted phases of these elements, in the same method. Most of those were relaxed by a learned potential and then loosely by DFT, which in a few left the potential's cell as it was.", "A label such as La1 counts that element's sites, in the structure's order.", "The formation energy is relative to double hcp La, fcc Yb, O₂ molecules and trigonal Se.", "Our list of phases has no other structure of this formula, so none was compared.", "r²SCAN binds trivalent Yb too weakly, by about 0.6 eV for each Yb atom beyond its usual error, and divalent YbCl₂ by 0.4, in our tests against measurement. It also puts Yb's filled 4f levels too high, which narrows the gap of a compound of divalent Yb or closes it.", "Its gap is called direct or indirect in the zone of the magnetic cell, which is twice as large as the crystal's primitive cell and folds its bands.", "Beside the open 4f shell of trivalent Ce, Eu or Yb, the gap in r²SCAN usually opens at the 4f levels, and was 4 to 8 times too narrow in our tests on five oxides.", "r²SCAN can choose the wrong magnetic order, or give one to a crystal that really has none."], "structure": {"cell": {"a": 8.438, "b": 4.022, "c": 13.146}, "sites": [["La", "2a", 0, 0, 0], ["La", "4c", 0.242, 0, 0.3143], ["Yb", "2b", 0.5, 0, 0.9744], ["O", "2a", 0, 0, 0.4116], ["O", "2b", 0.5, 0, 0.3877], ["O", "4c", 0.2527, 0, 0.9101], ["Se", "2a", 0, 0, 0.6888], ["Se", "4c", 0.355, 0, 0.6306]], "relaxed_in": "r²SCAN", "before_relaxation": {"source": "a calculated one from the Open Quantum Materials Database", "space_group": "Amm2", "cell": {"a": 8.096, "b": 4.122, "c": 13.406}, "sites": [["La", "2a", 0, 0, 0], ["La", "4c", 0.2488, 0, 0.3241], ["Yb", "2b", 0.5, 0, 0.9819], ["O", "2a", 0, 0, 0.4169], ["O", "2b", 0.5, 0, 0.397], ["O", "4c", 0.2457, 0, 0.9099], ["Se", "2a", 0, 0, 0.6836], ["Se", "4c", 0.33, 0, 0.6409]]}}, "values": {"formation_energy_eV_per_atom": -3.01, "energy_above_hull_meV_per_atom": 17, "cohesive_energy_eV_per_atom": 5.99, "band_gap_eV": 0.16, "gap_is_direct": false, "least_direct_gap_eV": 0.17, "density_g_per_cm3": 6.63, "volume_Å3_per_atom": 20.28, "magnetic_order": "antiferromagnetic", "kind_of_order_is_decided_in_this_method": true, "net_moment_μB_per_formula_unit": 0.0, "formation_energy_with_spin_orbit_eV_per_atom": -3.019, "band_gap_with_spin_orbit_eV": 0.14, "dimensions_of_bonding": 3, "is_polar": true, "nearest_neighbours_Å": {"Yb–O": 2.25, "La–O": 2.32, "Se–Se": 2.45}, "neighbours": {"La1": "4 O (2 at 2.32 and 2 at 2.44 Å) and 2 Se at 3.19 Å [5 more Se at 4.00 to 4.09 Å]", "La2": "4 O (2 at 2.37, 1 at 2.38 and 1 at 2.41 Å) and 4 Se (2 at 3.28 and 2 at 3.31 Å)", "Yb": "4 O (2 at 2.25 and 2 at 2.31 Å) and 4 Se at 3.12 Å", "O1": "4 La (2 at 2.32 and 2 at 2.41 Å)", "O2": "2 Yb at 2.31 Å and 2 La at 2.38 Å", "O3": "1 Yb at 2.25 Å and 3 La (2 at 2.37 and 1 at 2.44 Å)", "Se1": "2 Se at 3.09 Å and 6 La (2 at 3.19 and 4 at 3.31 Å)", "Se2": "2 Se at 2.45 and 3.09 Å, 2 Yb at 3.12 Å and 2 La at 3.28 Å"}, "shortest_distances_of_other_pairs_Å": {"La–Yb": 3.64, "La–La": 3.76}, "lowest_mixture_of_other_formulas": [{"formula": "La4O4Se3", "space_group": "Amm2", "share_of_atoms": 0.75, "formation_energy_eV_per_atom": -3.128, "structure_is_from": "the Materials Project"}, {"formula": "Yb4O4Se3", "space_group": "Amm2", "share_of_atoms": 0.25, "formation_energy_eV_per_atom": -2.723, "structure_is_by_analogy": true}], "energy_above_that_mixture_meV_per_atom": 17}, "notes_on_the_results": {"notes": ["DFT reaches this structure both by itself and after a learned potential has taken the relaxation's first steps. No distortion of lower symmetry was looked for, except any that an order of spins or orbitals brings, so the crystal may be unstable against one.", "Through its 4 O and 2 Se, La1 shares edges with 8 La, and corners with 4 La (La–Se–La 140°) and 2 Yb. Through its 4 O and 4 Se, La2 shares faces with 3 La, edges with 3 La and 3 Yb, and corners with 5 La and 2 Yb. Through its 4 O and 4 Se, Yb shares faces with 2 Yb, edges with 6 La, and corners with 6 La.", "Spin–orbit coupling changes the gap by at most a third, and on average narrows the direct gaps by under a third of the least one, so the bands are taken not to be inverted by it."]}, "run_times": {"relaxation_and_ground_state": ["The learned potential PET-MAD, first guess at the structure, which DFT may not use (11 atoms): 13 s on 4 vCPUs (AMD EPYC).", "r²SCAN single point, 5 runs (11 atoms): from 10 s (144 k-points, light settings) to 38 s (192 k-points, spin-polarised, light settings) on 4 vCPUs, summing to 1.8 min.", "r²SCAN single point, 8 runs (spin-polarised): from 14 s (22 atoms, 72 k-points, light settings) to 73 s (22 atoms, 192 k-points) on 16 vCPUs, summing to 4.3 min.", "r²SCAN relaxation, 2 runs (11 atoms, spin-polarised): 36 s (80 k-points, 7 steps) and 61 s (162 k-points, 9 steps) on 16 vCPUs (Intel Xeon).", "r²SCAN single point (11 atoms, 48 k-points, spin-polarised): 73 s on 4 vCPUs (AMD EPYC).", "r²SCAN single point with band energies, 3 runs (22 atoms, spin-polarised): from 24 s (24 k-points, bands at 13 k-points) to 3.5 min (192 k-points, bands at 36 k-points) on 16 vCPUs (Intel Xeon), summing to 7.2 min.", "r²SCAN+SOC single point with band energies, 2 runs (22 atoms, 24 k-points): 51 s (with a search for the band edges over many further k-points) and 80 s (bands at 13 k-points) on 16 vCPUs.", "Together these used 4.3 vCPU-hours."]}}